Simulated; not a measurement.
{"formula": "K2Ti2Sn2O7", "space_group": "P-3m1", "property": "Mössbauer parameters", "of": {"nucleus": "119Sn"}, "method": {"name": "r²SCAN", "program": "dft", "known_error": "In our tests its isomer shifts missed 27 measured ones by 0.12 mm/s on average, and its splittings were typically a quarter off, and too large for tin(II)."}, "notes": ["The parameters are for atoms at rest. Velocities are for the γ ray of 23.87 keV. The splitting has the sign of eQVzz, for the excited level's tabulated quadrupole moment Q of −132 mb (Stone, IAEA, INDC(NDS)-0833, 2021).", "The isomer shift is against CaSnO₃ or SnO₂, from the density at the nucleus by a straight line that is fitted to the measured shifts of 27 sites. How well it ranks similar crystals hasn't been tested.", "Spin–orbit coupling is left out, which can move the gradients at and beside Sn. In our tests it moved some heavy elements' by next to nothing, and Bi's in Bi₂Se₃ by over half.", "The remaining notes are on the crystal's structure and ground state.", "The gap in r²SCAN is typically 20 to 30% too narrow, by our tests."], "values": {"sites": {"Sn": {"isomer_shift_mm_per_s": 2.53, "quadrupole_splitting_mm_per_s": 2.15, "Vzz_1e21_V_per_m2": -25.9, "asymmetry": 0, "Vzz_axis": "along c"}}}, "structure": {"cell": {"a": 5.888, "c": 7.884}, "sites": [["K", "2d", "1/3", "2/3", 0.4079], ["Ti", "2c", 0, 0, 0.231], ["Sn", "2d", "1/3", "2/3", 0.857], ["O", "1a", 0, 0, 0], ["O", "6i", 0.1694, 0.8306, 0.6999]], "relaxed_in": "r²SCAN", "starting_structure": "a guess, made by putting other elements into another crystal's structure, and relaxing or resizing it with learned potentials"}, "ground_state": {"method": "r²SCAN", "program": "dft", "energy_above_hull_meV_per_atom": 0, "magnetic_order": "none"}, "notes_on_the_results": {"notes": ["By Löwdin's projections, Sn's valence shell holds 1.58 s and 1.58 p electrons, of which the p orbital along the axis of Vzz holds 0.76 electrons, and the two across it 0.41 each on average. These counts move charge from anions to cations, so they compare only between sites with like neighbours, and to about 0.03 electron. In our tests such counts followed large changes of a gradient, but not always those of about 10%. In a few test crystals an s electron was worth about +3.6 mm/s of shift, and a p electron −0.4."]}, "run_times": {"this_property": ["r²SCAN single point with electric field gradients (13 atoms, 240 k-points): 11 s on 4 vCPUs (AMD EPYC).", "r²SCAN single point (13 atoms, 240 k-points): 14 s on 4 vCPUs (AMD EPYC).", "Together these used 1.7 vCPU-minutes."]}}